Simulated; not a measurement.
{"formula": "MgS", "space_group": "F-43m", "property": "relaxed structure and ground state", "method": {"name": "RPBE", "program": "dft", "in_general": "The crystal is relaxed with density functional theory in a plane-wave PAW code, using RPBE, a GGA functional, with spin. DFT starts from a learned potential's guess (PET-MAD or PET-OMat) where that lies near the starting structure, and from the starting structure too where the guess goes far. A few collinear magnetic orders are tried wherever a moment survives, and the relaxation keeps the starting symmetry unless such an order lowers it. All this is at 0 K, for perfectly ordered crystals, without zero-point energy, spin–orbit coupling, a Hubbard U or long-range dispersion forces."}, "structure": {"cell": {"a": 5.756}, "sites": [["Mg", "4a", 0, 0, 0], ["S", "4c", 0.25, 0.25, 0.25]], "relaxed_in": "RPBE", "starting_structure": "a calculated one from the Open Quantum Materials Database", "before_relaxation": {"space_group": "F-43m", "cell": {"a": 5.68}, "sites": [["Mg", "4a", 0, 0, 0], ["S", "4c", 0.25, 0.25, 0.25]]}}, "values": {"volume_Å3_per_atom": 23.84, "density_g_per_cm3": 1.96, "formation_energy_eV_per_atom": -1.388, "band_gap_eV": 3.45, "least_direct_gap_eV": 3.45, "magnetic_order": "none"}, "notes_on_the_results": {"notes": ["Relaxed MgS: space group F-43m, 2 atoms in the primitive cell, 23.84 Å³ per atom, 1.96 g/cm³", "Neighbours: Mg has 4 S at 2.49 Å [MgS₄ tetrahedron]. S has 4 Mg at 2.49 Å.", "Formation energy: −1.388 eV per atom, from hcp Mg (space group P6_3/mmc) and orthorhombic S₈ (space group Fddd).", "Magnetism: no moments survive from a start with parallel spins.", "Band gap (RPBE): 3.45 eV, direct, at Γ."]}, "run_times": {"this_calculation": ["RPBE single point, 2 runs (2 atoms): 3 s (9×9×9 k-mesh) and 4 s (6×6×6 k-mesh, spin-polarised) on 4 vCPUs (AMD EPYC).", "RPBE relaxation (2 atoms, 6×6×6 k-mesh, 4 steps): 3 s on 4 vCPUs (AMD EPYC).", "RPBE single point with band energies, 4 runs (2 atoms, 6×6×6 k-mesh): from 2 s (bands at 9 k-points) to 3 s (bands at 11 k-points) on 4 vCPUs (AMD EPYC), summing to 10 s.", "Together these used 80 vCPU-seconds."]}}